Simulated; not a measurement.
{"formula": "AgP15", "space_group": "P-1", "property": "point defect", "of": {"defect": "C on P's site", "site": ["P", "2i", 0.1206, 0.6519, 0.6434]}, "method": {"name": "r²SCAN+rVV10 supercell at one k-point, searched from several starting structures in PBEsol, corrected for its size, and set against HSE06's band edges", "program": "VASP 6.6.1, with our DFT code for the band edges and the permittivity, and pydefect 0.10.1 for the correction", "known_error": "Twenty-four acceptors' levels were 0.26 eV from measured ones on average, and mostly too deep; formation energies were 0.5 eV off for Schottky and Frenkel pairs, nearly all in halides, and a like calculation of neutral oxygen vacancies was 0.8 eV off."}, "notes": ["Only the nearest neighbours are listed, so longer bonds may be left out.", "The remaining notes are on the crystal's structure and ground state.", "The gap in r²SCAN+rVV10 is typically 20 to 30% too narrow, by our tests."], "structure": {"cell": {"a": 6.986, "b": 8.995, "c": 11.19, "alpha": 100.17, "beta": 99.12, "gamma": 106.04}, "sites": [["Ag", "2i", 0.1678, 0.2754, 0.5006], ["P", "2i", 0.0398, 0.8372, 0.3475], ["P", "2i", 0.0568, 0.4525, 0.2275], ["P", "2i", 0.1099, 0.2362, 0.8538], ["P", "2i", 0.1206, 0.6519, 0.6434], ["P", "2i", 0.1682, 0.8271, 0.0722], ["P", "2i", 0.1813, 0.4949, 0.9027], ["P", "2i", 0.1966, 0.0773, 0.1479], ["P", "2i", 0.2446, 0.6856, 0.3464], ["P", "2i", 0.2684, 0.0797, 0.3506], ["P", "2i", 0.2797, 0.8825, 0.7758], ["P", "2i", 0.3667, 0.5488, 0.6286], ["P", "2i", 0.4111, 0.7758, 0.21], ["P", "2i", 0.459, 0.5674, 0.8262], ["P", "2i", 0.449, 0.9979, 0.651], ["P", "2i", 0.4857, 0.177, 0.095]], "relaxed_in": "r²SCAN+rVV10", "starting_structure": "a calculated one from the Materials Project"}, "values": {"host_band_gap_eV": 1.65, "stable_charges": [0, -1], "transition_levels": [{"charges": "0/-1", "above_valence_band_eV": 0.6, "below_conduction_band_eV": 1.04}], "formation_energy_with_fermi_level_at_valence_band_top_eV": {"+1": 2.73, "0": 2.25, "-1": 2.86}, "formation_energy_with_fermi_level_in_mid_gap_eV": 2.03, "growth_for_these_energies": {"favours_the_defect": "most", "chemical_potentials_from_elements_at_0_K_eV": {"C": 0.0, "P": 0.0}, "in_equilibrium_with": ["the phases into which the crystal would decompose, in its place", "elemental C", "solid Ag₃P₁₁ from the Materials Project"]}, "unpaired_electrons": {"0": 1, "-1": 0}, "capture_of_a_carrier": {"charge_before": 0, "captures": "electron", "zero_phonon_line_eV": 1.04, "relaxation_energy_eV": 0.16, "mean_phonon_energy_meV": 34, "huang_rhys_factor": 4.7, "classical_barrier_to_nonradiative_capture_eV": 1.22, "emission_peak_if_radiative_eV": 0.88, "emission_width_at_300_K_eV": 0.23}}, "ground_state": {"method": "r²SCAN+rVV10", "program": "our DFT code", "energy_above_hull_meV_per_atom": 6, "magnetic_order": "none"}, "notes_on_the_results": {"notes": ["Charges from +1 to −1 were calculated, in a supercell of 64 atoms whose images lie 9.7 Å apart. There, at one k-point, VASP relaxed nine defect structures with PBEsol, and then, with r²SCAN+rVV10, the best at each charge that the defect held. A relaxation stops, often at its first step in the second functional, once it is predicted to gain under 4 meV more in the first or 8 meV in the second, and that gain is counted. One that runs out of steps may have up to 50 meV left. The size correction (after Kumagai and Oba) uses a static permittivity of 8.7 to 13.1 by axis. Of three sites it is on the one that is lowest at a charge of −1, by 0.02 and 0.59 eV in PBEsol. Its other charges were started only there, and on another site its levels may differ. Of the 15 sites that P has, only three were calculated.", "Aligned by the mean electrostatic potential, HSE06's valence-band top lies 0.28 eV below r²SCAN+rVV10's, and its conduction-band bottom 0.21 eV above r²SCAN+rVV10's, whose gap is 1.16 eV with the supercell's settings. Unless it is said below, a deep level stays put while those edges move, so its depth changes by that edge's shift.", "No positive state was found to be stable in the gap (though the crossing (+1/0) lies only 0.48 eV inside the valence band).", "At a charge of −1, it has 3 P at 1.83 Å, where P had 3 P at 2.18 to 2.22 Å. At a charge of 0, with one unpaired electron and 42% of the atoms' spin on one P, it has 3 P at 1.80 to 1.84 Å, where P had 3 P at 2.18 to 2.22 Å.", "At a charge of +1 it or the atoms near it can rearrange, but the best such structure that was found misses being stable by 0.48 eV where it comes nearest: it has 4 P at 1.81 to 1.98 Å, where P had 3 P at 2.18 to 2.22 Å, and lies 0.9 Å off the site.", "These energies put the crystal 6 meV per atom above its competing phases, which is within the functional's error, so the chemical potentials are those at which those phases coexist.", "At a charge of 0 the defect can capture an electron from the conduction-band bottom, which frees 1.04 eV. The atoms then move, by 2.1 amu^½ Å in mass-weighted distance, and give 0.16 eV to phonons, so the emission peaks at 0.88 eV. By the forces that set off that motion, the phonons' mean energy is 34 meV, and so the Huang–Rhys factor is 4.7. That makes the band 0.17 eV wide at half its height in the cold, and 0.23 eV at 300 K. The two states' parabolas cross 1.2 eV up, which is the classical barrier to capture without light. Any error in HSE06's gap passes into these energies. Stiff modes rule the phonons' mean energy, so the Huang–Rhys factor is a lower bound. In our tests in GaN, this method's emission peaks were 0.15 to 0.9 eV too low."]}, "run_times": {"this_property": ["Our DFT code, r²SCAN single point (32 atoms, 18 k-points): 18 s on 4 vCPUs (Intel Xeon 6975P-C).", "Our DFT code, r²SCAN single point (32 atoms, 72 k-points): 4 s on one H100 GPU.", "Our DFT code, r²SCAN single point with band energies, 3 runs (32 atoms, 18 k-points): from 4 s (bands at 30 k-points) to 5 s (bands at 82 k-points) on one H100 GPU, summing to 14 s.", "Our DFT code, r²SCAN single point with band energies (32 atoms, 18 k-points, bands at 15 k-points): 47 s on 4 vCPUs (Intel Xeon 6975P-C).", "Our DFT code, r²SCAN single point with band energies, 2 runs (32 atoms): 8 s (18 k-points, bands at 15 k-points) and 19 s (30 k-points, bands at 4 k-points) on 16 vCPUs.", "Our DFT code, HSE06 single point with band energies (32 atoms, 18 k-points, bands at 4 k-points): 8.5 min on 32 vCPUs (Intel Xeon).", "Our DFT code, r²SCAN DFPT Γ-point phonons, permittivity and Born charges with their ground state (32 atoms, 48 k-points, 480-point k-mesh for the field's response in a reduced basis): 62 min on 32 vCPUs (AMD EPYC).", "pydefect, finite-size charge corrections, 10 runs: 2 to 4 s each on 4 vCPUs (Intel Xeon), summing to 28 s.", "Its runs, timed or not, include those on the perfect crystal, and any on an element, but not those behind its hull of competing phases."]}}